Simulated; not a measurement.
{"formula": "C8H12N6O6", "space_group": "P2_1/c", "property": "spin–orbit splittings at the band edges", "method": {"name": "r²SCAN with spin–orbit coupling", "program": "dft", "known_error": "In our tests on 11 semiconductors with no atom heavier than tellurium, r²SCAN's split-off energies were typically 5% under the measured ones (in Carrier and Wei, arXiv:cond-mat/0403409), while its gaps are usually too narrow, and its spin splittings have had only one test against measurement (Sakano et al., arXiv:1205.3005)."}, "notes": ["The bands, and so the gap, were made self-consistent with spin–orbit coupling, with no atom moved.", "The crystal has an inversion, which with time reversal keeps every level twofold, so no band's spins are split.", "Coordinates of k are in the reciprocal axes of the conventional cell."], "caution": "The crystal's structure or ground state is in some doubt; see the notes after the results.", "values": {"r²SCAN_gap_without_the_coupling_eV": 1.11, "r²SCAN_gap_with_the_coupling_eV": 1.11, "valence_top_at": "Γ", "conduction_bottom_at": "zone-boundary point k = (0.5, 0, 0)", "valence_spin_splitting_meV": 0, "valence_spin_splitting_coefficient_α_eV_Å": 0, "conduction_spin_splitting_meV": 0, "conduction_spin_splitting_coefficient_α_eV_Å": 0}, "structure": {"cell": {"a": 3.478, "b": 9.424, "c": 17.15, "beta": 87.48}, "sites": [["C", "4e", 0.0122, 0.0808, 0.0738], ["C", "4e", 0.1473, 0.6473, 0.4958], ["C", "4e", 0.1497, 0.5675, 0.57], ["C", "4e", 0.2981, 0.0312, 0.3293], ["H", "4e", 0.1356, 0.5844, 0.7368], ["H", "4e", 0.0983, 0.6721, 0.8276], ["H", "4e", 0.3179, 0.1466, 0.2295], ["H", "4e", 0.3189, 0.5615, 0.9352], ["H", "4e", 0.4851, 0.1149, 0.4308], ["H", "4e", 0.4967, 0.2311, 0.3126], ["O", "4e", 0.0322, 0.1485, 0.1353], ["O", "4e", 0.2791, 0.7307, 0.9924], ["O", "4e", 0.2703, 0.6247, 0.6292], ["N", "4e", 0.1489, 0.5824, 0.7958], ["N", "4e", 0.3801, 0.146, 0.2866], ["N", "4e", 0.359, 0.0305, 0.4052]], "relaxed_in": "r²SCAN+rVV10", "starting_structure": "a measured one from the Crystallography Open Database"}, "ground_state": {"method": "r²SCAN+rVV10", "program": "dft", "energy_above_hull_meV_per_atom": 143, "magnetic_order": "none"}, "notes_on_the_results": {"notes": ["Without the coupling, neither edge is a threefold level that lies clear of the other bands, so no split-off energy is given.", "The remaining notes are on the crystal's structure and ground state.", "Its volume ends 6% smaller than in the measured structure from which it began. The calculation leaves out thermal and zero-point expansion.", "In our tests on crystals of molecules, so narrow a gap in r²SCAN+rVV10 was typically 25 to 40% narrower than HSE06's, which may itself be too narrow."]}, "run_times": {"this_property": ["r²SCAN single point, 2 runs (64 atoms): 12 s (20 k-points) and 18 s (72 k-points) on 16 vCPUs (Intel Xeon).", "r²SCAN single point with band energies, 3 runs (64 atoms, 20 k-points): from 5 s (bands at 15 k-points) to 38 s (bands at 62 k-points) on 16 vCPUs, summing to 57 s.", "r²SCAN+SOC single point with band energies (64 atoms, 20 k-points, with a search for the band edges over many further k-points): 15 s on 16 vCPUs (AMD EPYC).", "Together these used 27 vCPU-minutes."]}}